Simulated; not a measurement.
{"formula": "CaSn4Te5", "space_group": "Immm", "property": "lattice thermal conductivity", "of": {"temperature_K": 600}, "method": {"name": "the phonons' Boltzmann equation with three-phonon, four-phonon and isotope scattering, and wave-like tunnelling between branches, on forces from r²SCAN+rVV10", "program": "The DFT code, phono3py 4.13 and FourPhonon 1.3, with our own scripts for the force constants", "known_error": "In our tests near 300 K, some in PBEsol, crystals that were too anharmonic for this method or had imaginary modes came out at 0.3 to 4 times the measured value."}, "notes": ["The crystal is taken as perfectly ordered, and any mixing of its elements on one kind of site, as in a solid solution, would usually lower the conductivity, and greatly if their masses differ widely.", "An element's sites are numbered in the order in which the structure lists them.", "Wavevectors q are in the reciprocal axes of the conventional cell.", "The values leave out spin–orbit coupling.", "The remaining notes are on the crystal's structure and ground state.", "The ground state's two gaps alone don't show whether spin–orbit coupling has inverted the bands.", "With spin–orbit coupling a gap in r²SCAN+rVV10 is usually too narrow, unless the bands are inverted, so it needn't be nearer the real one than the gap without."], "caution": "Some of these results are doubtful; see the notes after them.", "structure": {"cell": {"a": 4.485, "b": 6.333, "c": 22.481}, "sites": [["Ca", "2a", 0, 0, 0], ["Sn", "4i", 0, 0, 0.2009], ["Sn", "4i", 0, 0, 0.3999], ["Te", "2d", 0.5, 0, 0.5], ["Te", "4j", 0.5, 0, 0.1003], ["Te", "4j", 0.5, 0, 0.3005]], "relaxed_in": "r²SCAN+rVV10", "starting_structure": "a calculated one from the Alexandria database"}, "values": {"conductivity_W_per_m_K": null}, "ground_state": {"method": "r²SCAN+rVV10", "program": "dft", "energy_above_hull_meV_per_atom": 19, "magnetic_order": "none"}, "notes_on_the_results": {"notes": ["The conductivity isn't settled, since in displacements as large as thermal motion's at 600 K the cubic forces are 36.2% of the harmonic ones, and we trust force constants of the lattice at rest only up to 30%. The fitted force constants give no imaginary phonon.", "Its phonons' widths are on average 15.6% of their frequencies, counting none as over 100%, where we trust this perturbation theory only up to 8%. Without four-phonon scattering, whose calculated rates are unsure once they are so high, the mean width would be 6.9%. The solution itself came to 0.68 W/(m K), as a mean over directions. That and the figures below may be far off, and count as no values. In our tests, crystals that were too anharmonic mostly came out at 0.4 to 0.9 times their measured conductivities, but CuI at 4 times. The force constants were fitted to the forces in 128 randomly displaced supercells, with Born charges found by perturbation theory with r²SCAN.", "By direction, the solution came to 0.63 W/(m K) along a, 0.84 along b and 0.56 along c.", "The heat capacity is 1.29 MJ/(m³ K). In displacements as large as classical thermal motion's, the cubic forces are 36% of the harmonic ones. The strongest bonds set that figure, which says little of a loosely held atom. Over all the modes, most of which carry little heat, the phonons' widths are on average 15.6% of their frequencies, and would be 6.9% without four-phonon scattering. Four-phonon collisions make 39% of the scattering of those that carry the heat.", "Half of the heat is carried by phonons below 47 cm⁻¹, and nine tenths below 93, in a spectrum that reaches 186 and whose widest gap runs from 139 to 155. Half is carried by free paths of over 1.3 nm, in modes that hold 6.8% of the heat capacity. Half is carried by phonons that are faster than 1.5 km/s, and half by those that live longer than 0.77 ps. These medians follow whichever modes still carry the heat, so more scattering can raise them.", "By frequency, in steps of 20 cm⁻¹ from zero, the shares of the heat are 16, 24, 22, 17, 14 and 4%, with 2% above 120. By branch, counted from the lowest at each wavevector, the first 6 carry 20, 15, 10, 5, 3 and 3%, and the other 24 together 43%.", "These are the 8 modes with the largest shares of the heat on this mesh of 990 wavevectors, each with its number of equivalent wavevectors, its frequency, speed and lifetime, and their joint share: branch 2 at q = (0, 1/11, 0), ×2, 8 cm⁻¹, 1.5 km/s, 75 ps, 2.5%; branch 1 at q = (0, 1/11, 0), ×2, 8 cm⁻¹, 1.5 km/s, 53 ps, 1.7%; branch 1 at q = (0, 0, 1/3), ×2, 8 cm⁻¹, 1.5 km/s, 36 ps, 1.2%; branch 3 at q = (0, 0, 1/3), ×2, 18 cm⁻¹, 3.6 km/s, 5.6 ps, 1.1%; branch 1 at q = (1/15, 0, 1/3), ×4, 10 cm⁻¹, 1.3 km/s, 23 ps, 1.0%; branch 3 at q = (1/15, 0, 0), ×2, 17 cm⁻¹, 3.5 km/s, 5.6 ps, 1.0%; branch 1 at q = (1/15, 1/11, 1/3), ×8, 12 cm⁻¹, 1.4 km/s, 12 ps, 1.0%; branch 1 at q = (1/15, 0, 0), ×2, 7 cm⁻¹, 1.3 km/s, 26 ps, 0.7%. The modes nearest Γ also stand for the longer waves that the mesh misses, so their shares, and those of the lowest frequencies, depend on the mesh. The four-phonon rates are sampled at random, so the lifetime and share of a mode that is scattered mostly that way can be far off.", "It would be 68% higher without four-phonon scattering, the same with one isotope of each element, and 4% lower by relaxation times, which treat every collision as resisting the flow. Tunnelling between modes gives 48% of it, or 0.33 W/(m K), which is left out of the shares of the heat above. Our own correction for the longest sound waves, which phono3py's mesh samples poorly, gives 3% of the conductivity. In grains of 100 nm, whose walls scatter every phonon, it is 0.66 W/(m K), or 97% as much. That includes 0.33 W/(m K) of tunnelling, which was calculated again with the walls' scattering added to the modes' widths. Of the heat in those grains, tunnelling aside, half is carried below 51 cm⁻¹ and nine tenths below 93, and the lowest three branches carry 42%. With tunnelling, the conductivity within such a grain is 0.62 W/(m K) along a, 0.80 along b and 0.55 along c. Tunnelling isn't calculated again for the mean values without four-phonon scattering and with one isotope of each element, but is held at 0.33 W/(m K).", "By the fitted force constants, the lowest optical mode at Γ is 24 cm⁻¹, moving the atoms mostly along b, with 60% of its kinetic energy on Sn (47% on Sn2 and 13% on Sn1) and 38% on Te (25% on Te2); and the lowest mode of the waves that double the cell, at the zone-boundary point q = (0, 0, 1), is 20 cm⁻¹, moving the atoms mostly along b, with 56% of its kinetic energy on Sn (40% on Sn1 and 16% on Sn2) and 44% on Te (31% on Te3 and 13% on Te2). Under 40 cm⁻¹ the fit can be off by tens of cm⁻¹, and can hide a weak instability. A mode can be low because its atoms are heavy, so these shares needn't show which atom is held most loosely.", "At 600 K its phonons are strongly damped. Heat then also shifts their frequencies, which is left out, and can change the value by a third or more.", "A separate calculation of its harmonic spectrum, by frozen waves, found no imaginary mode at its own wavevectors.", "The remaining notes are on the crystal's structure and ground state.", "In r²SCAN+rVV10, a gap as narrow as this crystal's is often half the real one, or less."]}, "run_times": {"this_property": ["Drawing of randomly displaced supercells: 1 s on 4 vCPUs (AMD EPYC).", "r²SCAN+rVV10 single point, 132 runs: from 11 s (30 atoms, 18 k-points) to 43 s (50 atoms, 12 k-points) on 16 vCPUs, summing to 49 min.", "r²SCAN DFPT permittivity and Born charges with their ground state (10 atoms, 120 k-points, 540-point k-mesh for the density and further k-points of its own for the field's response): 3.8 min on 16 vCPUs (AMD EPYC).", "phono3py and FourPhonon, phonon Boltzmann transport with three-phonon scattering and randomly sampled four-phonon processes, after a fit of force constants to given forces (10 atoms, 990 three-phonon q-points): 4.0 min on 16 vCPUs (AMD EPYC).", "Together these used 15 vCPU-hours."]}}